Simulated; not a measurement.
{"capacitor": "A film of polar (Pca2₁) Hf₀.₅Zr₀.₅O₂ (001), 8 cation planes thick, at the polar bulk's lattice, between O-ended RuO₂(100) electrodes, with 1 O removed for each outermost cation at the top face", "model": "It's a periodic stack at 0 K, which starts as one domain with abrupt, coherent interfaces, though the search may move their outermost anions. One slab of the electrode joins the film's top to the next image's bottom, which shorts the capacitor. The cell's area is 79.2 Å², each plane has 6 of the film's cations, and the electrodes are strained onto it. The alloy is one ordered arrangement, with the same composition in every layer, so its gap can differ from a random alloy's. Unless a change is named, the film starts stoichiometric, with each face ending in half of a plane of O, one for each outermost cation. Polarisation is counted from the cubic fluorite's, with every O kept between its two planes of cations.", "method": "Plane-wave PAW DFT in VASP 6.6.1 at 520 eV, with 2 irreducible k-points, Gaussian smearing of 0.15 eV and no spin. For each face the learned potential PET-MAD proposed structures, from a basin-hopping search of the registry and the outermost atoms' places, at one orientation of the electrode. Where it found several low ones, they were ranked by three DFT steps each, in a film of 6 cation planes whose middle was held as in the bulk. The whole stack's atoms and its third cell vector were then relaxed in r²SCAN+rVV10, with PET-MAD proposing the steps. Every other method is a single point on that structure. A barrier is the distance from the Fermi level to the film's band edge, extrapolated to its outermost cations along the straight line of the electrostatic potential at its middle's atoms, whose slope is the field. In a polar (001) fluorite that line is fitted with a tail from each face, which falls to 31% a plane, so its field is the one that the middle would have without the faces' distortions. r²SCAN+rVV10's edges are those of a crystal that repeats the film's middle, on a Γ-centred mesh and without spin–orbit coupling. Each other method's edges are those, moved by its difference from r²SCAN+rVV10 in the bulk. r²SCAN+rVV10, PBEsol, LDA and RPBE, whose gaps are too small, are each self-consistent in the whole stack, as is TASK, whose gap is wider. The values with HSE06's edges keep r²SCAN+rVV10's potential and Fermi level in the stack. The polarisation is the Berry phase of the crystal that repeats the middle, and the displacement field adds the electrons' response to the film's field, by PBEsol's optical permittivity. A layer's offset is null where it lacks a fifth or more of the bulk's anions. A contact is a pair within 1.2 times the sum of its covalent radii, and isn't a bond where anions lie between two metals.", "known_errors": "These ideal interfaces miss our marks against measured ones, which are rough, oxidised and full of defects. Our 52 barriers with HSE06's edges are a mean of 0.6 eV (28%) off, counting three that we couldn't calculate as wholly wrong, and their changes between electrodes 0.47 eV (94%), with 71% of signs right. In GaN the Fermi level always came out too near the valence band, by up to 1.2 eV. In our own tests, HSE06 in the whole stack differed from its edges alone by a mean of 0.15 eV, and by up to 0.7 (25%). An electrode twice as thick moved two stacks' barriers by up to 0.07 eV (3%), and Quantum ESPRESSO matched VASP's PBEsol barriers to a mean of 0.01 eV (under 1%). The barriers' changes on switching also miss our mark. Eight are a mean of 0.7 eV (130%) from measured ones, which is worse than guessing no change. SrRuO₃'s screening length on BaTiO₃ is 2.1 and 3.4 times two measured ones. An electrode twice as thick moved two stacks' changes by 0.05 eV (14 and 10%). The four built-in voltages that we checked against measurements were a mean of 1.3 V (about 190%) off, and two had the wrong sign. These energies have no measured values to be checked against. Faces of nearly the same energy can have very different barriers, and the search can miss a lower one. Between HfO₂, Hf₀.₅Zr₀.₅O₂ and ZrO₂ on one electrode, beyond the usual shift between those films, 30% of the barriers differed by over 0.25 eV (14% of their mean), and the worst by 2.5 eV, which can reverse the change on switching. So such a difference may come from the face that was found, and not from the film or electrode.", "numerical_checks": {"polarised_upwards": "The relaxation took 30 DFT points, and left a largest force of 0.032 eV/Å. With the faces' tails fitted, r²SCAN+rVV10's voltage across the film, as the top's barrier less the bottom's, is -1.18 V, where a plain line gives -1.44. A single point with spin ended with moments of up to 1.36 µB, on Ru, and an energy 0.958 eV a cell lower. A finer k-mesh moves PBEsol's barriers by up to 0.006 eV (0.2% of its gap), and the voltage across the film from -1.005 to -1.009 V (by 0%). Spin moves r²SCAN+rVV10's barriers by up to 0.084 eV (1.8% of its gap), and the voltage across the film from -1.183 to -1.284 V (by 9%).", "polarised_downwards": "The relaxation took 6 DFT points, and left a largest force of 0.046 eV/Å. With the faces' tails fitted, r²SCAN+rVV10's voltage across the film, as the top's barrier less the bottom's, is 0.41 V, where a plain line gives 0.20. A single point with spin ended with moments of up to 1.17 µB, on Ru, and an energy 0.729 eV a cell lower. A finer k-mesh moves PBEsol's barriers by up to 0.006 eV (0.1% of its gap), and the voltage across the film from 0.412 to 0.403 V (by 2%). Spin moves r²SCAN+rVV10's barriers by up to 0.139 eV (3.0% of its gap), and the voltage across the film from 0.414 to 0.457 V (by 10%)."}, "doubts": ["In the capacitor that it's compared with, spin moves r²SCAN+rVV10's barriers by up to 0.140 eV (3.0% of its gap), and the voltage across the film from -1.591 to -1.704 V (by 7%).", "Some of these results are doubtful; see the notes after them."], "the_film's_bulk": {"lattice": "stress-free", "atoms_in_its_cell": 12, "that_cell's_r²SCAN+rVV10_edges_A": [5.245, 5.035, 5.057], "angles_deg": [90.0, 90.0, 90.0], "gaps_eV": {"r²SCAN+rVV10": 4.59, "PBEsol": 4.03, "LDA": 3.97, "RPBE": 4.14, "TASK": 5.33, "HSE06": 5.75}, "the_polar_phase's_r²SCAN+rVV10_polarisation_across_the_film_uC_per_cm2": 54.7, "its_PBEsol_optical_permittivity": 5.22}, "the_electrodes": {"crystal": "rutile RuO₂", "face": "O-ended RuO₂(100)", "r²SCAN+rVV10_bulk_a_b_c_A": [4.474, 4.474, 3.113], "principal_strains_to_fit_the_film_percent": [-1.3, -4.0], "atomic_planes": 15, "atoms_in_its_first_plane": {"O": 6}}, "on_switching": {"about": "Each polarity has its own lowest interfaces, so these include any change in their bonding or registry, which a real electrode may not follow. The effective screening length is ε₀ times the barrier's change over the displacement field's, and is negative where that bonding outweighs the imperfect screening.", "the_bottom_electrode": {"electron_barrier_with_the_polarisation_pointing_away_less_towards_it_eV": {"r²SCAN+rVV10": 1.73, "PBEsol": 1.56, "LDA": 1.57, "RPBE": 1.59, "TASK": 1.89, "the_methods_agree_in_sign": "yes", "PBEsol_on_a_finer_k-mesh": 1.56, "r²SCAN+rVV10_with_spin": 1.89}, "r²SCAN+rVV10_effective_screening_length_A": 0.172}, "the_top_electrode": {"electron_barrier_with_the_polarisation_pointing_away_less_towards_it_eV": {"r²SCAN+rVV10": -0.14, "PBEsol": -0.14, "LDA": -0.14, "RPBE": -0.17, "TASK": -0.18, "the_methods_agree_in_sign": "yes", "PBEsol_on_a_finer_k-mesh": -0.15, "r²SCAN+rVV10_with_spin": -0.15}, "r²SCAN+rVV10_effective_screening_length_A": -0.013}, "built-in_voltage_as_the_top's_electron_barrier_less_the_bottom's_interpolated_to_no_displacement_field_V": {"r²SCAN+rVV10": -0.48, "PBEsol": -0.38, "LDA": -0.38, "RPBE": -0.41, "TASK": -0.58, "the_methods_agree_in_sign": "yes"}, "mean_of_the_two_electron_barriers_upwards_less_downwards_eV": {"r²SCAN+rVV10": 0.93, "PBEsol": 0.85, "LDA": 0.86, "RPBE": 0.88, "TASK": 1.03, "the_methods_agree_in_sign": "yes"}, "energy_polarised_upwards_less_downwards_J_per_m2": {"r²SCAN+rVV10": 0.37, "PBEsol": 0.27, "LDA": 0.29, "RPBE": 0.34, "the_methods_agree_in_sign": "yes", "PBEsol_on_a_finer_k-mesh": 0.27, "r²SCAN+rVV10_with_spin": 0.33}, "r²SCAN+rVV10_voltage_on_the_top_electrode_that_would_make_both_equally_stable_to_first_order_V": -0.42}, "what_the_change_does": {"about": "These are against the same capacitor with no change. The changed face was searched afresh, so they include any change in its reconstruction or registry, which can outweigh a small change's own effect. The O goes to O₂ at 0 K, with no zero-point energy or correction of the molecule's binding.", "without_the_change": "It stays polar, with 64% of the bulk's polarisation across its middle, though at a face it became distorted.", "polarised_upwards": {"outcome": "It stays polar, with 77% of the bulk's polarisation across its middle.", "shift_of_the_top's_electron_barrier_eV": {"r²SCAN+rVV10": 0.22, "PBEsol": 0.26, "LDA": 0.27, "RPBE": 0.25, "TASK": 0.21, "the_methods_agree_in_sign": "yes"}, "energy_of_the_change_eV_for_each_atom_removed": {"r²SCAN+rVV10": 3.06, "PBEsol": 2.96, "LDA": 3.44, "RPBE": 2.36, "the_methods_agree_in_sign": "yes", "PBEsol_on_a_finer_k-mesh": 2.95, "r²SCAN+rVV10_with_spin": 3.16}}, "polarised_downwards": {"outcome": "It stays polar, with 94% of the bulk's polarisation across its middle.", "shift_of_the_top's_electron_barrier_eV": {"r²SCAN+rVV10": -1.5, "PBEsol": -1.32, "LDA": -1.31, "RPBE": -1.36, "TASK": -1.7, "the_methods_agree_in_sign": "yes"}, "energy_of_the_change_eV_for_each_atom_removed": {"r²SCAN+rVV10": 2.75, "PBEsol": 2.73, "LDA": 3.2, "RPBE": 2.08, "the_methods_agree_in_sign": "yes", "PBEsol_on_a_finer_k-mesh": 2.72, "r²SCAN+rVV10_with_spin": 2.89}}}, "polarised_upwards": {"outcome": "It stays polar, with 77% of the bulk's polarisation across its middle.", "between_the_outermost_cation_planes_A": 17.73, "barriers_at_the_bottom_and_top_eV": {"HSE06's edges on r²SCAN+rVV10's line-up": {"for_electrons": [3.97, 2.79], "for_holes": [1.81, 3.0]}, "r²SCAN+rVV10": {"for_electrons": [3.55, 2.36], "for_holes": [1.08, 2.26]}, "PBEsol": {"for_electrons": [3.05, 2.04], "for_holes": [1.01, 2.01]}, "LDA": {"for_electrons": [3.01, 2.0], "for_holes": [0.99, 2.0]}, "RPBE": {"for_electrons": [3.18, 2.15], "for_holes": [0.99, 2.02]}, "TASK": {"for_electrons": [4.11, 2.78], "for_holes": [1.24, 2.58]}, "PBEsol_on_a_finer_k-mesh": {"for_electrons": [3.06, 2.05], "for_holes": [1.0, 2.01]}, "r²SCAN+rVV10_with_spin": {"for_electrons": [3.56, 2.28], "for_holes": [1.06, 2.34]}}, "upward_field_in_the_film_MV_per_cm": {"r²SCAN+rVV10": -6.7, "PBEsol": -5.7, "LDA": -5.7, "RPBE": -5.8, "TASK": -7.5}, "r²SCAN+rVV10_in_the_middle": {"upward_polarisation_of_its_structure_at_no_field_uC_per_cm2": 42.2, "upward_displacement_field_uC_per_cm2": 39.1, "strain_across_the_film_percent": 0.0}, "r²SCAN+rVV10_cation_planes_from_the_bottom": {"height_A": [0.0, 2.52, 5.08, 7.61, 10.14, 12.66, 15.19, 17.73], "cations'_offset_above_their_layer's_anions_A": [null, 0.19, 0.23, 0.23, 0.24, 0.24, 0.24, null], "that_offset_in_the_bulk_A": [0.29, 0.29, 0.29, 0.29, 0.29, 0.29, 0.29, 0.29], "states_at_the_Fermi_level_per_eV_and_cation": [0.054, 0.0035, 0.00041, 2.9e-05, 1.5e-05, 0.00017, 0.0025, 0.048], "nearest_phase_of_each_pair_of_neighbouring_layers": ["polar upwards", "polar upwards", "polar upwards", "polar upwards", "polar upwards", "polar upwards", "polar upwards, but distorted"], "cations'_mean_Bader_charge_e": [2.66, 2.67, 2.67, 2.67, 2.67, 2.67, 2.66, 2.57]}, "r²SCAN+rVV10_interfaces": {"bottom": {"outermost_cations_to_the_electrode's_first_plane_A": 1.71, "that_plane's_buckling_A": 0.43, "outermost_non-metals'_heights_beyond_those_cations_A": {"O": [1.09, 1.16, 1.2, 1.24, 1.3, 1.53]}, "contacts_from_the_film_to_the_electrode": [{"pair": "O–Ru", "per_nm2": 7.6, "shortest_and_mean_A": [1.82, 1.91]}, {"pair": "Hf–O", "per_nm2": 6.3, "shortest_and_mean_A": [2.12, 2.35]}, {"pair": "Zr–O", "per_nm2": 5.0, "shortest_and_mean_A": [2.15, 2.32]}, {"pair": "Zr–Ru", "per_nm2": 7.6, "shortest_and_mean_A": [2.94, 3.36]}, {"pair": "Hf–Ru", "per_nm2": 6.3, "shortest_and_mean_A": [3.07, 3.21]}], "the_film_is_reconstructed_here": "Its atoms under the outermost cations lie up to 0.7 Å from the bulk's sites.", "Bader_charge_of_the_electrode's_nearer_half_e_per_nm2": -0.83, "outermost_non-metals'_mean_Bader_charges_e": {"O": -1.04}, "search": "PET-MAD relaxed 192 structures, and DFT tried 4. In J/m² over the chosen one they had 0.00, 0.00, 0.01, 0.05 in r²SCAN+rVV10, roughly, and 0.00, 0.00, 0.00, 0.14 on PET-MAD."}, "top": {"outermost_cations_to_the_electrode's_first_plane_A": 0.7, "that_plane's_buckling_A": 0.54, "contacts_from_the_film_to_the_electrode": [{"pair": "Zr–O", "per_nm2": 13.9, "shortest_and_mean_A": [2.0, 2.16]}, {"pair": "Hf–O", "per_nm2": 10.1, "shortest_and_mean_A": [2.01, 2.08]}, {"pair": "Zr–Ru", "per_nm2": 12.6, "shortest_and_mean_A": [2.76, 3.33]}, {"pair": "Hf–Ru", "per_nm2": 8.8, "shortest_and_mean_A": [3.01, 3.24]}], "the_film_is_reconstructed_here": "Its atoms under the outermost cations lie up to 0.8 Å from the bulk's sites.", "how_its_atoms_are_counted": "Some like atoms of neighbouring planes overlap in height. ", "Bader_charge_of_the_electrode's_nearer_half_e_per_nm2": -10.9, "search": "PET-MAD relaxed 192 structures, and DFT tried 2. In J/m² over the chosen one they had 0.00, 0.32 in r²SCAN+rVV10, roughly, and 0.00, 0.31 on PET-MAD."}}, "r²SCAN+rVV10_structure": {"formula": "O150Hf24Zr24Ru30", "cell_A": [[5.245, 0.0, 0.0], [0.005, 15.105, 0.0], [-1.764, -3.639, 31.766]], "only_these_atoms_are_printed": "those from 0.7 Å inside the outermost cations' planes to 3.7 Å outside", "atoms_x_y_z_A": "O 4.18 12.57 -3.63; O 0.92 2.26 -3.59; O 0.73 9.98 -3.55; O 2.55 7.42 -3.46; O 4.44 4.83 -3.43; Ru 2.55 13.37 -2.78; Ru 1.14 0.44 -2.74; Ru 4.39 10.84 -2.71; Ru 0.92 8.23 -2.65; Ru 4.66 3.02 -2.63; Ru 2.83 5.65 -2.61; O 2.71 11.64 -1.90; O 4.86 1.17 -1.81; O 4.51 9.06 -1.76; O 0.94 13.93 -1.66; O 1.28 6.45 -1.64; O 2.28 1.24 -1.53; O 3.23 3.94 -1.47; O 0.10 11.48 -1.30; O 3.90 6.46 -1.24; O 0.59 3.63 -1.20; O 3.51 13.96 -1.16; O 1.72 9.06 -1.09; Hf 4.93 14.98 -0.04; Zr 2.28 2.59 -0.04; Hf 4.88 5.02 -0.04; Zr 2.38 7.39 0.02; Zr 2.56 12.54 0.04; Hf 0.04 9.84 0.05; Hf 4.93 12.20 17.30; Hf 4.87 2.35 17.59; Hf 5.10 7.49 17.62; Zr 2.30 0.13 17.69; Zr 2.55 9.82 17.85; O 3.51 6.09 18.04; Zr 2.24 4.25 18.32; O 0.82 10.97 18.41; O 2.93 2.17 18.46; O 3.41 11.57 18.55; O 1.01 6.06 18.56; O 0.47 0.68 18.57; O 4.15 8.82 18.85; O 3.21 14.13 19.09; O 0.44 3.38 19.16; Ru 4.57 5.28 19.60; Ru 2.61 7.10 19.68; Ru 0.71 9.45 19.87; Ru 4.00 12.43 20.16; O 2.68 5.04 20.32; Ru 1.09 1.29 20.35; O 1.04 7.77 20.74; O 4.60 10.63 20.78; Ru 2.35 14.23 20.86; O 0.48 13.04 20.89; O 2.01 10.28 21.08; O 3.66 7.74 21.22; O 3.78 0.31 21.27; O 0.17 5.16 21.32; O 1.97 2.61 21.37"}}, "polarised_downwards": {"outcome": "It stays polar, with 94% of the bulk's polarisation across its middle.", "between_the_outermost_cation_planes_A": 17.74, "barriers_at_the_bottom_and_top_eV": {"HSE06's edges on r²SCAN+rVV10's line-up": {"for_electrons": [2.24, 2.65], "for_holes": [3.52, 3.11]}, "r²SCAN+rVV10": {"for_electrons": [1.81, 2.23], "for_holes": [2.78, 2.37]}, "PBEsol": {"for_electrons": [1.49, 1.9], "for_holes": [2.54, 2.13]}, "LDA": {"for_electrons": [1.44, 1.86], "for_holes": [2.54, 2.12]}, "RPBE": {"for_electrons": [1.59, 1.98], "for_holes": [2.55, 2.17]}, "TASK": {"for_electrons": [2.22, 2.6], "for_holes": [3.11, 2.73]}, "PBEsol_on_a_finer_k-mesh": {"for_electrons": [1.49, 1.89], "for_holes": [2.54, 2.14]}, "r²SCAN+rVV10_with_spin": {"for_electrons": [1.68, 2.13], "for_holes": [2.92, 2.47]}}, "upward_field_in_the_film_MV_per_cm": {"r²SCAN+rVV10": 2.3, "PBEsol": 2.3, "LDA": 2.4, "RPBE": 2.2, "TASK": 2.1}, "r²SCAN+rVV10_in_the_middle": {"upward_polarisation_of_its_structure_at_no_field_uC_per_cm2": -51.2, "upward_displacement_field_uC_per_cm2": -50.1, "strain_across_the_film_percent": 0.1}, "r²SCAN+rVV10_cation_planes_from_the_bottom": {"height_A": [0.0, 2.47, 5.02, 7.55, 10.08, 12.62, 15.17, 17.74], "cations'_offset_above_their_layer's_anions_A": [null, -0.26, -0.27, -0.27, -0.27, -0.27, -0.29, null], "that_offset_in_the_bulk_A": [-0.29, -0.29, -0.29, -0.29, -0.29, -0.29, -0.29, -0.29], "states_at_the_Fermi_level_per_eV_and_cation": [0.043, 0.0022, 0.00014, 1e-05, 8.8e-06, 0.00011, 0.0016, 0.03], "nearest_phase_of_each_pair_of_neighbouring_layers": ["polar downwards, but distorted", "polar downwards", "polar downwards", "polar downwards", "polar downwards", "polar downwards", "polar downwards"], "cations'_mean_Bader_charge_e": [2.61, 2.66, 2.67, 2.67, 2.67, 2.67, 2.67, 2.57]}, "r²SCAN+rVV10_interfaces": {"bottom": {"outermost_cations_to_the_electrode's_first_plane_A": 1.44, "that_plane's_buckling_A": 0.54, "outermost_non-metals'_heights_beyond_those_cations_A": {"O": [0.7, 0.72, 0.8, 0.99, 1.01, 1.22]}, "contacts_from_the_film_to_the_electrode": [{"pair": "O–Ru", "per_nm2": 7.6, "shortest_and_mean_A": [1.87, 2.03]}, {"pair": "Zr–O", "per_nm2": 6.3, "shortest_and_mean_A": [2.01, 2.13]}, {"pair": "Hf–O", "per_nm2": 5.0, "shortest_and_mean_A": [2.01, 2.08]}, {"pair": "Hf–Ru", "per_nm2": 7.6, "shortest_and_mean_A": [2.68, 3.32]}, {"pair": "Zr–Ru", "per_nm2": 7.6, "shortest_and_mean_A": [2.91, 3.2]}], "the_film_is_reconstructed_here": "Its atoms under the outermost cations lie up to 0.6 Å from the bulk's sites.", "Bader_charge_of_the_electrode's_nearer_half_e_per_nm2": -2.72, "outermost_non-metals'_mean_Bader_charges_e": {"O": -1.16}, "search": "PET-MAD relaxed 192 structures, and DFT tried 4. In J/m² over the chosen one they had 0.00, 0.00, 0.06, 0.03 in r²SCAN+rVV10, roughly, and 0.00, 0.00, 0.05, 0.08 on PET-MAD."}, "top": {"outermost_cations_to_the_electrode's_first_plane_A": 1.22, "that_plane's_buckling_A": 0.28, "contacts_from_the_film_to_the_electrode": [{"pair": "Zr–O", "per_nm2": 8.8, "shortest_and_mean_A": [2.01, 2.17]}, {"pair": "Hf–O", "per_nm2": 7.6, "shortest_and_mean_A": [2.04, 2.06]}, {"pair": "O–Ru", "per_nm2": 1.3, "shortest_and_mean_A": [2.25, 2.25]}, {"pair": "Hf–Ru", "per_nm2": 7.6, "shortest_and_mean_A": [2.62, 3.26]}, {"pair": "Zr–Ru", "per_nm2": 6.3, "shortest_and_mean_A": [2.82, 3.25]}], "the_film_is_reconstructed_here": "Its atoms under the outermost cations lie up to 1.3 Å from the bulk's sites.", "Bader_charge_of_the_electrode's_nearer_half_e_per_nm2": -7.29, "search": "PET-MAD relaxed 192 structures, and DFT tried 4. In J/m² over the chosen one they had 0.00, 0.04, 0.11, 0.15 in r²SCAN+rVV10, roughly, and 0.00, 0.02, 0.09, 0.10 on PET-MAD."}}, "r²SCAN+rVV10_structure": {"formula": "Hf24Zr24O150Ru30", "cell_A": [[5.245, 0.0, 0.0], [0.005, 15.105, 0.0], [-1.278, 3.909, 31.953]], "only_these_atoms_are_printed": "those from 0.7 Å inside the outermost cations' planes to 3.7 Å outside", "atoms_x_y_z_A": "O 0.50 0.02 -3.42; O 2.19 12.65 -3.41; O 3.96 2.48 -3.40; O 3.94 10.08 -3.36; O 0.38 7.55 -3.32; O 2.22 5.05 -3.28; Ru 0.60 13.39 -2.60; Ru 2.34 10.88 -2.60; Ru 4.17 0.74 -2.56; Ru 4.03 8.33 -2.49; Ru 0.59 5.80 -2.48; Ru 2.44 3.24 -2.47; O 0.74 11.57 -1.71; O 2.36 9.13 -1.60; O 2.56 1.43 -1.57; O 4.12 14.09 -1.30; O 4.22 6.55 -1.28; O 0.02 1.46 -1.22; O 1.06 4.19 -1.17; O 3.36 11.60 -1.01; O 1.56 6.74 -0.99; O 3.64 3.74 -0.80; O 4.76 9.17 -0.72; O 1.32 13.87 -0.70; Hf 5.06 12.51 -0.20; Zr 2.71 0.03 -0.14; Zr 2.68 5.32 -0.09; Hf 0.10 2.85 0.08; Zr 2.96 9.96 0.14; Hf 0.11 7.52 0.20; O 4.15 8.62 17.06; Hf 0.11 0.29 17.57; Zr 2.93 12.58 17.66; Hf 0.09 10.11 17.66; Hf 5.01 5.01 17.75; Zr 2.49 7.48 17.82; Zr 2.62 2.34 18.00; O 1.60 4.11 18.28; O 3.80 0.88 18.81; O 4.21 11.34 18.83; O 4.00 6.29 18.98; O 1.07 8.85 19.01; O 4.24 3.62 19.06; O 1.12 1.24 19.09; O 1.98 12.94 19.40; Ru 2.84 4.78 20.03; Ru 4.59 9.72 20.15; Ru 1.03 7.03 20.20; Ru 4.64 2.00 20.25; Ru 1.05 14.32 20.54; O 2.92 2.86 20.93; O 1.21 5.35 21.01; O 4.77 8.03 21.03; O 3.05 10.35 21.03; O 4.83 0.30 21.18; Ru 2.12 12.11 21.20; O 0.54 10.70 21.28"}}, "notes_on_the_results": {"doubts": ["With the film polarised upwards, the top electrode's planes 1, 2 and 3, counted from the film, rearranged, with atoms up to 1.3 Å (rms) from its crystal's sites.", "With the film polarised downwards, the top electrode's planes 1, 2 and 3, counted from the film, rearranged, with atoms up to 1.0 Å (rms) from its crystal's sites.", "With the film polarised downwards, spin moves r²SCAN+rVV10's barriers by up to 0.139 eV (3.0% of its gap), and the voltage across the film from 0.414 to 0.457 V (by 10%).", "Spin moves one of its differences of energy by 0.82 eV a cell (by 5%), as is shown beside it."]}, "run_times": ["r²SCAN+rVV10 relaxation of the film's bulk crystal in VASP (12 atoms): 974 s on 32 vCPUs (AMD EPYC).", "r²SCAN+rVV10, PBEsol, LDA, RPBE, TASK band edges of the film's bulk crystal in VASP (12 atoms): 110 s on 32 vCPUs (AMD EPYC).", "HSE06 band edges of the film's bulk crystal in VASP (12 atoms): 2,856 s on 32 vCPUs (AMD EPYC).", "r²SCAN+rVV10 Berry phases and PBEsol optical permittivity of the film's bulk crystal in VASP (12 atoms): 1,084 s on 32 vCPUs (AMD EPYC).", "r²SCAN+rVV10 relaxation of an electrode's bulk crystal in VASP (6 atoms): 665 s on 16 vCPUs (AMD EPYC).", "r²SCAN+rVV10 relaxation and single points of a molecule in VASP (2 atoms): 313 s on 16 vCPUs (AMD EPYC).", "search for an interface's structure with the learned potential PET-MAD, 4 runs (156 to 162 atoms): 1,015 to 1,305 s each on 32 vCPUs (AMD EPYC).", "first relaxation of a capacitor with the learned potential PET-MAD, 16 runs (192 to 234 atoms): 19 to 39 s each on 8 vCPUs (AMD EPYC, Intel Xeon).", "r²SCAN+rVV10 relaxation of a capacitor in VASP, with steps from PET-MAD, 20 runs (192 to 234 atoms): 2,014 to 11,093 s each on 32 vCPUs (AMD EPYC, Intel Xeon).", "r²SCAN+rVV10 single point of a capacitor in VASP, with Bader charges by critic2, 3 runs (228 to 234 atoms): 2,189 to 3,233 s each on 32 vCPUs (AMD EPYC, Intel Xeon).", "PBEsol, LDA, RPBE single points of a capacitor in VASP, 3 runs (228 to 234 atoms): 1,640 to 1,949 s each on 32 vCPUs (AMD EPYC, Intel Xeon).", "PBEsol single point of a capacitor in VASP, 3 runs (228 to 234 atoms): 2,081 to 3,593 s each on 32 vCPUs (AMD EPYC).", "r²SCAN+rVV10 single point of a capacitor with spin in VASP, 3 runs (228 to 234 atoms): 3,829 to 4,639 s each on 32 vCPUs (AMD EPYC, Intel Xeon).", "TASK single point of a capacitor in VASP, 3 runs (228 to 234 atoms): 2,463 to 5,304 s each on 32 vCPUs (AMD EPYC, Intel Xeon).", "r²SCAN+rVV10 band edges and Berry phase of a crystal that repeats the film's middle in VASP, 3 runs (12 atoms): 71 to 115 s each on 32 vCPUs (AMD EPYC, Intel Xeon)."]}